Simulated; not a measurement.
{"formula": "Li3Pd4Ga2", "space_group": "P-3m1", "property": "optical response and colour of a metal", "method": {"name": "r²SCAN", "program": "dft", "known_error": "In our tests on 21 metals, its reflectance near 633 nm missed the measured one by 4 percentage points in the median, but by 19 to 28 in copper, TiN and AuAl₂, and in an earlier test by 38 in VN."}, "notes": ["The spectrum is that of independent particles, without local fields or spin–orbit coupling. The free electrons' damping isn't calculated, but taken as 0.1 eV. The transitions between bands are smeared by 0.1 eV, and their lifetimes, which would smooth peaks and dips, are left out.", "A reflectance is a flat surface's at normal incidence, and the colour is that of its mirror reflection in daylight. They and ε are means over polarisations. The film is free-standing and has that mean ε, and the sunlight is AM1.5G. The sphere is far smaller than the wavelength, and a value for a range is a mean over photon energy.", "The lowest plasmon is taken as the first energy at which ε₁ rises through zero with an ε₂ under 2, or under 5 if that zero is sharp."], "structure": {"cell": {"a": 4.216, "c": 7.998}, "sites": [["Li", "1a", 0, 0, 0], ["Li", "2d", "1/3", "2/3", 0.4472], ["Pd", "2c", 0, 0, 0.3197], ["Pd", "2d", "1/3", "2/3", 0.1083], ["Ga", "2d", "1/3", "2/3", 0.7822]], "relaxed_in": "r²SCAN", "starting_structure": "a calculated one from the Alexandria database"}, "values": {"unscreened_plasma_energy_of_free_electrons_eV": 6.07, "least_unscreened_plasma_energy_over_polarisations_eV": 5.31, "polarisation_of_plasmon_and_onset": "across c", "lowest_plasmon_eV": null, "interband_onset_eV": null, "reflectance_percent": {"450 nm": 51, "550 nm": 67, "633 nm": 73, "650 nm": 73}, "permittivity_at_633_nm": {"ε1": -13, "ε2": 11}, "interband_ε2": {"0.5 eV": 51, "0.75 eV": 42, "1 eV": 27, "1.25 eV": 28, "1.5 eV": 22, "2 eV": 10, "3 eV": 7.1, "5 eV": 3.7}, "plasmonic_quality_−ε1/ε2_at_633_nm": 1.1, "colour_CIELAB": {"L*": 85, "a*": 0, "b*": 13, "C*": 13}, "sunlight_absorbed_by_an_opaque_piece_percent": 30, "daylight_through_a_10_nm_film_percent": 39, "width_of_hyperbolic_range_eV": 0.0, "absorption_of_a_small_sphere_in_water_um2_per_um3": {"400 to 700 nm": 28, "700 to 1350 nm": 3.9}, "mean_interband_ε2_from_800_to_2500_nm": 33}, "ground_state": {"method": "r²SCAN", "program": "dft", "energy_above_hull_meV_per_atom": 5, "magnetic_order": "none"}, "notes_on_the_results": {"notes": ["The free electrons' plasma energy is 6.07 eV (6.4 across c and 5.3 along c). The plasmon is given for light polarised across c, where the crystal conducts best. That polarisation's ε₁ first rises through zero at 5.41 eV, but with an ε₂ of 4.0 that is too damped to count as a plasmon. With such a loss a zero counts only if its width is under a fifth of its energy, and this one's width is 5.25 eV. That polarisation has no plasmon up to 24 eV.", "Up to 8 eV, the mean ε₂ of the transitions between bands has a local peak of 4.8 at 5.7 eV. For light polarised across c, the ε₂ of the transitions between bands is already over 1 at 0.3 eV, the lowest energy that is looked at, so no onset is given.", "At 633 nm, depending on the polarisation, it reflects 75% across c and 67% along c, a contrast of 8 points.", "Between 0.5 and 5 eV, a small sphere of it in water absorbs with its most prominent peak at 4.88 eV, where its cross-section for each volume is 87 μm² per μm³ and ε is −1.3 + 4.3i for the polarisation that absorbs most. The sphere's plasmon needs ε₁ near −3.5 and a small ε₂.", "From 4.76 eV to 5.41 eV, ε₁ is negative for one polarisation and positive for another, and that is the widest of several such stretches. But to count as hyperbolic it has to be larger in size than ε₂ in both, and no such range is 0.05 eV wide. Within that stretch it comes nearest at 5.03 eV, where ε is −1.0 + 3.9i across c and 0.84 + 3.2i along c."]}, "run_times": {"this_property": ["r²SCAN single point with independent-particle optics (9 atoms, 576 k-points, 114 bands, k·p interpolation between the k-points): 2.6 min on 4 vCPUs (Intel Xeon)."]}}